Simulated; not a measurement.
{"material": "amorphous SiO₂/largely crystalline HfO₂ with an oxide layer of 50% Sc and 50% Sr", "family": "dipole layers between amorphous silica and largely crystalline hafnia", "design": {"dopant": "Sr", "codopant": "Sc", "share": 50}, "added_cations_1e14_per_cm2": {"Sc": 3.63, "Sr": 3.63}, "method": "Learned potentials made this structure. NEP89 quenched the two films, and PET-MAD relaxed them, and then, with every mass set to 25 u, melted the middle of the stack at 5000 K, held it at 3200 K for 4.5 ps, cooled it to 1400 K in 9 ps and then to 100 K, and relaxed it. r²SCAN at 500 eV (PAW, Γ point, dipole correction) then relaxed it for up to 12 steps, towards 0.12 eV/Å. Atoms tagged 0 stayed where the potentials put them, and those tagged 2 moved as one body. The undoped stacks' and crystalline oxides' values were calculated beforehand in the DFT code, with the same PAW files. A threshold shift is the vacuum step of a blank, which is the same stack with a layer of HfO₂, less this stack's.", "check_against_measurements": "This method missed its check: for six elements, differences between mean shifts were 0.32 V off, where 0.25 was allowed and predicting no change gives 0.44. That supports a large change's direction, and not its size. The other quantities are unchecked. Measured with Sc alone, in other stacks: −0.05 V for a whole film of its oxide, with fixed charge taken out (Adachi et al., ECS Transactions 11(4), 157, 2007). Measured with Sr alone, in other stacks: the most negative of five caps of unknown dose (Kirsch et al., Applied Physics Letters, 2008), whose shifts were 0.25 to 0.6 V in size (Sivasubramani et al., VLSI Symposium 2007).", "limits": "There is no silicon channel, gate metal or fixed charge, and the layer was put at the interface by hand. The potentials have no explicit long-range electrostatics. PET-MAD's energies favour large dipoles more than r²SCAN's do, so it probably exaggerates differences between layers. The slab's free faces can set its gap. The melt's height is fixed by an assumed volume for each oxide, which the added thickness mostly repeats.", "note": "This is one small glass. Its step scatters from glass to glass by 0.6 to 1.2 V, depending on the layer, so only the mean of many is a prediction. A state's shares are as the DFT code divides it among the atoms, and another division would give other shares.", "zero_of_the_shifts": "The blank only adds HfO₂ to HfO₂, which should shift nothing, yet its vacuum step lies 0.26 ± 0.05 V from that of the stack with no layer, for an unknown cause. So the zero of these shifts is unsure by about that much, and those from the blank were mostly more negative than the measured ones.", "threshold_shift_of_all_cells_V": {"mean": -0.715, "standard_error": 0.079, "cells": 128, "mean_from_the_stack_with_no_layer": -0.45}, "r2SCAN": {"vacuum_step_hafnia_less_silica_eV": -1.591, "slab_gap_eV": 3.92, "highest_filled_state_shares": {"O": 0.94, "Si": 0.01, "Hf": 0.01, "Sc": 0.04, "Sr": 0.01}, "lowest_empty_state_shares": {"O": 0.4, "Si": 0.0, "Hf": 0.6, "Sc": 0.0, "Sr": 0.0}, "threshold_shift_V": 0.02, "largest_force_left_eV_per_angstrom": 0.083, "dopants": {"Sc": {"effective_coordination_number": 4.92, "oxygen_bond_angstrom": 2.076, "share_of_its_oxygens_on_Si": 0.28, "share_of_its_oxygens_on_Hf": 0.67}, "Sr": {"effective_coordination_number": 5.67, "oxygen_bond_angstrom": 2.564, "share_of_its_oxygens_on_Si": 0.5, "share_of_its_oxygens_on_Hf": 0.45}}, "Si_O_Si_bridges": 45, "oxygens_on_one_Si": 6, "O_O_bonds": 0}, "structure_from_the_learned_potentials": {"cell_angstrom": [10.5, 10.5, 29.0], "elements": "O Si Si O O Si Si O O Si O O O O O O Si Si O O O O O Si O O O O O Si O O Si Si Si O O O O O Si O Si O O Si O Si O O O O O O Si Si Si O Si O Si O O O O O Si Si Si O O O O O O O Hf O O Hf Hf O Hf O Hf O O Hf O O O Hf O O Hf O Hf O O Hf O O O O Hf O O O Hf Hf O O O Hf O Hf O Hf O O O Hf O Hf O Hf O O O Hf O O Hf O O Hf O Hf O O O Hf O O O Sc O Sc Sc Sr Sc Sr O O O O Sr O O Sr O O", "tags": "011101101001001000001100111100000101100011010011010001100011010011011000122121121211212112122221111211222212211222212111211221121211122122112122111111111111111111", "positions_angstrom": [[3.617, 1.126, 7.424], [0.364, 1.573, 12.003], [6.972, 0.389, 11.365], [5.492, 10.5, 11.133], [2.63, 7.328, 5.597], [6.979, 5.773, 11.713], [2.986, 2.542, 11.442], [6.095, 4.151, 5.834], [7.546, 6.961, 12.745], [1.507, 3.139, 6.22], [9.418, 0.23, 6.051], [1.806, 8.026, 10.037], [2.141, 4.634, 5.981], [0.182, 6.115, 6.043], [6.106, 3.022, 10.237], [10.441, 2.784, 5.888], [6.279, 2.517, 6.024], [1.749, 6.162, 6.373], [7.219, 9.412, 6.903], [8.988, 1.961, 7.974], [10.398, 3.001, 12.513], [7.832, 0.792, 10.077], [2.459, 2.173, 5.323], [8.832, 9.543, 7.004], [6.37, 4.432, 12.468], [4.077, 8.325, 11.123], [8.847, 7.87, 10.662], [2.484, 6.676, 12.493], [9.32, 8.074, 6.607], [2.61, 7.685, 8.693], [4.846, 8.746, 6.364], [6.202, 2.205, 7.623], [6.778, 5.261, 6.825], [8.425, 8.249, 12.161], [9.443, 6.507, 6.979], [10.348, 1.184, 10.439], [7.006, 1.781, 12.37], [1.699, 2.822, 7.815], [9.465, 6.393, 8.61], [7.808, 2.2, 5.573], [0.553, 9.33, 13.344], [5.821, 6.469, 10.851], [3.26, 8.761, 6.14], [0.145, 5.924, 11.029], [5.09, 1.649, 5.308], [9.194, 1.832, 6.349], [2.993, 1.794, 9.983], [2.504, 7.906, 11.488], [9.324, 9.931, 8.502], [8.161, 5.345, 10.72], [3.969, 6.852, 9.006], [2.619, 8.9, 7.618], [6.53, 4.688, 8.324], [10.419, 0.336, 13.082], [5.979, 2.952, 11.832], [3.077, 2.262, 8.451], [6.088, 8.315, 7.27], [6.265, 6.781, 6.78], [9.369, 6.352, 10.211], [2.02, 1.452, 12.216], [3.602, 1.123, 5.793], [4.462, 2.47, 12.222], [8.343, 5.433, 6.48], [1.749, 6.509, 7.981], [7.739, 9.721, 12.287], [9.725, 8.358, 13.14], [5.746, 3.326, 8.701], [9.21, 0.892, 9.252], [5.043, 7.568, 9.997], [5.972, 8.356, 8.903], [3.092, 10.142, 5.29], [4.138, 3.494, 8.551], [4.373, 8.114, 14.639], [0.264, 7.93, 21.686], [0.313, 9.681, 23.641], [9.285, 6.145, 19.776], [1.679, 9.679, 22.166], [4.241, 10.072, 17.014], [6.699, 2.629, 20.009], [6.928, 2.672, 22.185], [10.448, 7.88, 19.522], [5.516, 0.927, 21.696], [7.885, 2.644, 18.095], [4.171, 2.4, 19.427], [9.519, 4.423, 23.277], [3.68, 7.576, 18.64], [8.372, 9.677, 23.706], [10.414, 4.415, 19.54], [1.661, 0.98, 18.092], [8.039, 4.422, 21.898], [6.303, 8.228, 17.893], [6.928, 6.173, 22.184], [3.114, 9.677, 23.701], [8.373, 6.176, 23.706], [1.678, 2.678, 22.164], [6.738, 9.657, 20.031], [5.298, 8.093, 19.606], [1.209, 4.375, 17.925], [9.432, 9.704, 19.584], [6.931, 9.674, 22.18], [1.202, 7.92, 17.886], [1.398, 9.623, 20.015], [5.558, 2.672, 23.657], [5.512, 4.422, 21.698], [1.678, 6.179, 22.166], [2.794, 7.93, 21.882], [1.352, 6.174, 19.97], [8.042, 7.924, 21.893], [9.518, 7.925, 23.276], [5.29, 4.219, 19.645], [6.415, 4.336, 18.062], [5.513, 7.918, 21.698], [8.372, 2.672, 23.71], [9.52, 0.926, 23.275], [5.558, 6.171, 23.657], [5.542, 8.972, 15.943], [0.262, 4.428, 21.685], [5.382, 0.826, 19.69], [3.095, 6.074, 16.158], [3.664, 4.766, 18.71], [0.315, 2.678, 23.642], [2.574, 2.849, 18.199], [9.409, 2.606, 19.643], [4.261, 4.426, 23.279], [5.557, 9.675, 23.647], [2.37, 6.182, 17.995], [4.119, 9.817, 19.759], [2.796, 0.927, 21.88], [7.33, 6.221, 16.276], [4.261, 7.926, 23.279], [6.316, 6.197, 19.892], [7.671, 9.441, 16.037], [0.098, 0.921, 19.459], [2.792, 4.431, 21.882], [0.314, 6.176, 23.643], [7.98, 9.661, 18.076], [0.267, 0.932, 21.684], [4.262, 0.925, 23.277], [8.968, 7.819, 17.943], [1.426, 2.745, 20.029], [8.045, 0.925, 21.89], [7.752, 6.081, 18.183], [3.115, 2.678, 23.693], [3.115, 6.18, 23.698], [5.63, 0.222, 14.848], [5.257, 1.419, 16.405], [9.088, 0.949, 17.747], [2.369, 7.065, 14.57], [0.929, 4.916, 12.504], [8.089, 0.921, 14.632], [2.636, 9.502, 18.352], [5.37, 4.82, 15.902], [2.446, 4.007, 11.563], [6.995, 2.532, 16.162], [8.949, 4.417, 17.95], [3.829, 2.755, 16.602], [9.432, 7.203, 15.439], [0.768, 5.875, 14.308], [1.801, 9.177, 12.28], [4.106, 10.243, 12.969], [1.129, 8.823, 14.748], [6.485, 0.844, 18.029]]}, "structure_after_r2SCAN": {"cell_angstrom": [10.5, 10.5, 29.0], "elements": "O Si Si O O Si Si O O Si O O O O O O Si Si O O O O O Si O O O O O Si O O Si Si Si O O O O O Si O Si O O Si O Si O O O O O O Si Si Si O Si O Si O O O O O Si Si Si O O O O O O O Hf O O Hf Hf O Hf O Hf O O Hf O O O Hf O O Hf O Hf O O Hf O O O O Hf O O O Hf Hf O O O Hf O Hf O Hf O O O Hf O Hf O Hf O O O Hf O O Hf O O Hf O Hf O O O Hf O O O Sc O Sc Sc Sr Sc Sr O O O O Sr O O Sr O O", "tags": "011101101001001000001100111100000101100011010011010001100011010011011000122121121211212112122221111211222212211222212111211221121211122122112122111111111111111111", "positions_angstrom": [[3.617, 1.126, 7.424], [0.333, 1.615, 11.944], [6.904, 0.427, 11.287], [5.429, 10.603, 10.954], [2.63, 7.328, 5.597], [6.95, 5.782, 11.711], [2.945, 2.598, 11.394], [6.095, 4.151, 5.834], [7.536, 6.972, 12.731], [1.507, 3.139, 6.22], [9.418, 0.23, 6.051], [1.775, 8.049, 10.004], [2.141, 4.634, 5.981], [0.182, 6.115, 6.043], [6.103, 3.055, 10.239], [10.441, 2.784, 5.888], [6.279, 2.517, 6.024], [1.749, 6.162, 6.373], [7.219, 9.412, 6.903], [8.988, 1.961, 7.974], [10.348, 3.047, 12.419], [7.852, 0.838, 10.074], [2.459, 2.173, 5.323], [8.832, 9.543, 7.004], [6.33, 4.449, 12.484], [4.047, 8.356, 11.088], [8.684, 7.88, 10.568], [2.451, 6.647, 12.391], [9.32, 8.074, 6.607], [2.61, 7.685, 8.693], [4.846, 8.746, 6.364], [6.202, 2.205, 7.623], [6.778, 5.261, 6.825], [8.343, 8.28, 12.077], [9.443, 6.507, 6.979], [10.374, 1.195, 10.387], [6.942, 1.778, 12.34], [1.699, 2.822, 7.815], [9.465, 6.393, 8.61], [7.808, 2.2, 5.573], [0.498, 9.368, 13.27], [5.792, 6.495, 10.87], [3.26, 8.761, 6.14], [0.067, 6.05, 11.046], [5.09, 1.649, 5.308], [9.194, 1.832, 6.349], [2.989, 1.779, 9.977], [2.476, 7.912, 11.443], [9.324, 9.931, 8.502], [8.12, 5.333, 10.713], [3.969, 6.852, 9.006], [2.619, 8.9, 7.618], [6.53, 4.688, 8.324], [10.384, 0.38, 13.011], [5.943, 2.971, 11.822], [3.077, 2.262, 8.451], [6.088, 8.315, 7.27], [6.265, 6.781, 6.78], [9.292, 6.377, 10.192], [1.984, 1.524, 12.197], [3.602, 1.123, 5.793], [4.41, 2.54, 12.209], [8.343, 5.433, 6.48], [1.749, 6.509, 7.981], [7.606, 9.72, 12.211], [9.681, 8.418, 12.982], [5.746, 3.326, 8.701], [9.216, 0.896, 9.235], [5.029, 7.585, 9.99], [5.972, 8.356, 8.903], [3.092, 10.142, 5.29], [4.138, 3.494, 8.551], [4.207, 8.053, 14.35], [0.052, 7.678, 21.272], [0.101, 9.429, 23.227], [9.086, 5.889, 19.396], [1.467, 9.427, 21.752], [4.064, 9.951, 16.695], [6.482, 2.382, 19.608], [6.716, 2.42, 21.77], [10.254, 7.633, 19.122], [5.304, 0.675, 21.282], [7.686, 2.419, 17.753], [4.014, 2.116, 18.856], [9.307, 4.171, 22.862], [3.455, 7.348, 18.26], [8.159, 9.425, 23.292], [10.227, 4.173, 19.132], [1.455, 0.745, 17.669], [7.827, 4.17, 21.484], [6.084, 8.035, 17.502], [6.716, 5.921, 21.77], [2.902, 9.425, 23.286], [8.161, 5.924, 23.292], [1.466, 2.426, 21.749], [6.539, 9.406, 19.629], [5.08, 7.841, 19.206], [0.992, 4.145, 17.484], [9.248, 9.486, 19.198], [6.719, 9.422, 21.766], [0.985, 7.648, 17.464], [1.199, 9.375, 19.593], [5.346, 2.42, 23.243], [5.3, 4.17, 21.284], [1.465, 5.927, 21.752], [2.582, 7.677, 21.468], [1.147, 5.93, 19.564], [7.83, 7.672, 21.479], [9.306, 7.673, 22.862], [5.07, 3.968, 19.231], [6.19, 4.118, 17.661], [5.301, 7.666, 21.283], [8.16, 2.42, 23.296], [9.308, 0.674, 22.861], [5.346, 5.919, 23.243], [5.401, 8.865, 15.624], [0.05, 4.176, 21.27], [5.174, 0.553, 19.274], [3.046, 5.885, 15.83], [3.393, 4.507, 18.41], [0.103, 2.426, 23.228], [2.36, 2.618, 17.737], [9.211, 2.366, 19.272], [4.049, 4.174, 22.864], [5.345, 9.423, 23.233], [2.176, 5.931, 17.604], [3.91, 9.56, 19.387], [2.584, 0.675, 21.466], [7.184, 5.995, 15.914], [4.049, 7.673, 22.864], [6.103, 5.952, 19.492], [7.554, 9.2, 15.687], [-0.088, 0.695, 19.043], [2.58, 4.179, 21.468], [0.102, 5.924, 23.228], [7.796, 9.44, 17.73], [0.055, 0.68, 21.27], [4.05, 0.673, 22.863], [8.746, 7.584, 17.617], [1.239, 2.504, 19.603], [7.832, 0.673, 21.476], [7.556, 5.822, 17.813], [2.903, 2.426, 23.279], [2.903, 5.928, 23.283], [5.542, 0.112, 14.578], [5.059, 1.295, 16.087], [8.912, 0.737, 17.338], [2.262, 7.068, 14.42], [0.869, 4.928, 12.415], [8.043, 0.779, 14.501], [2.432, 9.275, 17.947], [5.26, 4.634, 15.394], [2.406, 4.061, 11.416], [6.807, 2.378, 15.84], [8.752, 4.17, 17.571], [3.579, 2.602, 16.128], [9.249, 7.114, 15.17], [0.65, 5.886, 14.164], [1.766, 9.177, 12.238], [4.002, 10.316, 12.758], [1.024, 8.848, 14.678], [6.336, 0.601, 17.637]]}, "run_times": ["melt and quench of 2 cells with the learned potential PET-MAD, 64 runs (162 atoms): 1,805 to 4,701 s each on 4 vCPUs (AMD EPYC, Intel Xeon).", "r²SCAN relaxation, 128 runs (162 atoms): 118 to 1,779 s each on 16 vCPUs (AMD EPYC, Intel Xeon).", "HSE06 single point, 4 runs (162 atoms): 430 to 992 s each on 16 vCPUs (AMD EPYC, Intel Xeon)."]}